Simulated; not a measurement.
{"formula": "Rb5NbS4Cl2", "space_group": "Amm2", "property": "spin–orbit splittings at the band edges", "method": {"name": "r²SCAN with spin–orbit coupling", "program": "dft", "known_error": "In our tests on 11 semiconductors with no atom heavier than tellurium, r²SCAN's split-off energies were typically 5% under the measured ones (in Carrier and Wei, arXiv:cond-mat/0403409), while its gaps are usually too narrow, and its spin splittings have had only one test against measurement (Sakano et al., arXiv:1205.3005)."}, "notes": ["The bands, and so the gap, were made self-consistent with spin–orbit coupling, with no atom moved.", "Coordinates of k are in the reciprocal axes of the conventional cell.", "The remaining notes are on the crystal's structure and ground state.", "The gap in r²SCAN+rVV10 is typically 20 to 30% too narrow, by our tests."], "structure": {"cell": {"a": 9.87, "b": 10.962, "c": 7.719}, "sites": [["Rb", "2a", 0, 0, 0], ["Rb", "8f", 0.2581, 0.1918, 0.4778], ["Nb", "2b", 0.5, 0, 0.9585], ["S", "4c", 0.3097, 0, 0.1283], ["S", "4e", 0.5, 0.1652, 0.7802], ["Cl", "4d", 0, 0.2291, 0.7318]], "relaxed_in": "r²SCAN+rVV10", "starting_structure": "a calculated one from the Alexandria database"}, "values": {"r²SCAN_gap_without_the_coupling_eV": 2.85, "r²SCAN_gap_with_the_coupling_eV": 2.85, "valence_top_at": "near k = (0.17, 1, 0)", "conduction_bottom_at": "zone-boundary point k = (0.5, 1, 0)", "valence_spin_splitting_meV": 2, "valence_spin_splitting_coefficient_α_eV_Å": "under 0.05", "conduction_spin_splitting_meV": 0, "conduction_spin_splitting_coefficient_α_eV_Å": "under 0.05"}, "ground_state": {"method": "r²SCAN+rVV10", "program": "dft", "energy_above_hull_meV_per_atom": 61, "magnetic_order": "none"}, "notes_on_the_results": {"notes": ["Without the coupling, the valence edge at the zone-boundary point k = (0, 1, 0) has three levels within 216 meV. With it, the second pair of levels there lies 176 meV lower than the first, and the third 222 meV lower. The closest fit to one threefold level has a split-off energy of 36 meV. That doesn't count as a value, since unrelated levels can fit so small an energy by chance.", "Without the coupling, the conduction edge isn't a threefold level that lies clear of the other bands, so it gets no split-off energy.", "Spins at the valence edge: the band's two branches lie 2.1 meV apart. The edge lies 0.106 Å⁻¹ from the zone-boundary point k = (0, 1, 0), where time reversal makes them meet, and under 1 meV higher than the band there. Near that point they have no splitting that is linear in k, or one with a coefficient under 0.05 eV Å. The fit gives about 0.011, which is too small to be resolved here.", "Spins at the conduction edge: the band's two branches lie within 1 meV of each other. Near the zone-boundary point k = (0.5, 1, 0) they have no splitting that is linear in k, or one with a coefficient under 0.05 eV Å. The fit gives about 0.012, which is too small to be resolved here."]}, "run_times": {"this_property": ["r²SCAN single point, 2 runs (12 atoms): 22 s (32 k-points) and 32 s (96 k-points) on 4 vCPUs (Intel Xeon).", "r²SCAN single point with band energies (12 atoms, 32 k-points, bands at 55 k-points): 18 s on 16 vCPUs (Intel Xeon).", "r²SCAN single point with band energies (12 atoms, 32 k-points, bands at 16 k-points): 46 s on 4 vCPUs (Intel Xeon).", "r²SCAN+SOC single point with band energies (12 atoms, 32 k-points, with a search for the band edges over many further k-points): 23 s on 16 vCPUs (AMD EPYC).", "Together these used 18 vCPU-minutes."]}}